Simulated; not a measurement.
{"formula": "Rb2SrCaBr6", "space_group": "P2_1/c", "property": "relaxed structure and formation energy", "method": {"name": "r²SCAN+rVV10", "program": "dft"}, "notes": ["A learned potential took the relaxation's first steps, and DFT finished it. No distortion of lower symmetry was looked for, except any that an order of spins or orbitals brings, so the crystal may be unstable against one.", "The hull is built from a list of measured and predicted phases of these elements, in the same method. Most of those were relaxed by a learned potential and then loosely by DFT, which in a few left the potential's cell as it was.", "A label such as Br1 counts that element's sites, in the structure's order.", "The formation energy is relative to bcc Rb, fcc Sr (ferromagnetic in r²SCAN+rVV10, unlike the real metal; the moments lower that metal by about 8 meV per Sr atom), fcc Ca and solid Br₂.", "Our list of phases has no other structure of this formula, so none was compared.", "The gap of a halide in r²SCAN+rVV10 is typically 25 to 35% too narrow, by our tests."], "structure": {"cell": {"a": 7.709, "b": 8.237, "c": 13.634, "beta": 124.21}, "sites": [["Rb", "4e", 0.279, 0.0791, 0.751], ["Sr", "2a", 0, 0, 0], ["Ca", "2d", 0.5, 0, 0.5], ["Br", "4e", 0.1565, 0.0234, 0.2565], ["Br", "4e", 0.2436, 0.689, 0.0495], ["Br", "4e", 0.369, 0.2012, 0.0507]], "relaxed_in": "r²SCAN+rVV10", "before_relaxation": {"source": "a calculated one from the Alexandria database", "space_group": "P2_1/c", "cell": {"a": 8, "b": 8.328, "c": 13.968, "beta": 124.74}, "sites": [["Rb", "4e", 0.272, 0.0656, 0.7506], ["Sr", "2a", 0, 0, 0], ["Ca", "2d", 0.5, 0, 0.5], ["Br", "4e", 0.1605, 0.0262, 0.2565], ["Br", "4e", 0.2558, 0.6984, 0.0488], ["Br", "4e", 0.3559, 0.2098, 0.0503]]}}, "values": {"formation_energy_eV_per_atom": -2.23, "energy_above_hull_meV_per_atom": 19, "cohesive_energy_eV_per_atom": 3.7, "band_gap_eV": 5.31, "gap_is_direct": true, "least_direct_gap_eV": 5.31, "density_g_per_cm3": 3.61, "volume_Å3_per_atom": 35.8, "magnetic_order": "none", "dimensions_of_bonding": 3, "is_polar": false, "nearest_neighbours_Å": {"Ca–Br": 2.86, "Sr–Br": 3.0, "Rb–Br": 3.41}, "neighbours": {"Rb": "8 Br at 3.41 to 3.91 Å [1 more Br at 4.49 Å]", "Sr": "6 Br (2 at 3.00 and 4 at 3.02 Å) [SrBr₆ octahedron]", "Ca": "6 Br (2 at 2.86, 2 at 2.88 and 2 at 2.89 Å) [CaBr₆ octahedron]", "Br1": "1 Ca at 2.86 Å, 1 Sr at 3.00 Å and 2 Rb at 3.41 and 3.42 Å", "Br2": "1 Ca at 2.88 Å, 1 Sr at 3.02 Å and 3 Rb (1 at 3.41, 1 at 3.65 and 1 at 3.91 Å)", "Br3": "1 Ca at 2.89 Å, 1 Sr at 3.02 Å and 3 Rb (1 at 3.43, 1 at 3.65 and 1 at 3.87 Å)"}, "lowest_mixture_of_other_formulas": [{"formula": "RbCaBr3", "space_group": "Cmcm", "share_of_atoms": 0.417, "formation_energy_eV_per_atom": -2.219, "structure_is_by_analogy": true}, {"formula": "RbSr2Br5", "space_group": "P2_1/c", "share_of_atoms": 0.4, "formation_energy_eV_per_atom": -2.347, "structure_is_from": "the Materials Project"}, {"formula": "Rb4CaBr6", "space_group": "R-3c", "share_of_atoms": 0.183, "formation_energy_eV_per_atom": -2.101, "structure_is_from": "Alexandria"}], "energy_above_that_mixture_meV_per_atom": 19}, "notes_on_the_results": {"notes": ["Through its 6 Br, Sr shares corners with 6 Ca. Through its 6 Br, Ca shares corners with 6 Sr. That count leaves out Rb.", "No moments survive from a start with parallel spins.", "The band gap is direct, at Γ."], "on_the_method": {"known_error": "On compounds with a large volume per atom in our tests, it missed measured formation enthalpies by 0.06 eV per atom and volumes by 1.7% on average. Its competing phases and elements may have used any of our builds. Put on one zero, their energies agreed within 0.13 meV per atom in nine of ten, but about one magnetic run in fifty ended in another state."}}, "run_times": {"relaxation_and_ground_state": ["The learned potential PET-MAD, first guess at the structure, which DFT may not use (20 atoms): 11 s on 4 vCPUs (AMD EPYC).", "r²SCAN+rVV10 single point (20 atoms, 18 k-points, spin-polarised): 20 s on 16 vCPUs (Intel Xeon).", "r²SCAN+rVV10 relaxation, 2 runs (20 atoms): 12 s (18 k-points, 5 steps) and 18 s (60 k-points, 2 steps) on 16 vCPUs (Intel Xeon).", "r²SCAN+rVV10 single point with band energies, 2 runs (20 atoms, 18 k-points): 9 s (bands at 5 k-points) and 28 s (bands at 55 k-points) on 16 vCPUs (Intel Xeon).", "Together these used 24 vCPU-minutes."]}}